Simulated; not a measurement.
{"formula": "TlAlVF6", "space_group": "Imma", "property": "electric field gradients and quadrupole couplings", "method": {"name": "r²SCAN+U (U = 1 eV on V)", "program": "dft", "known_error": "In our tests on 74 crystals, none a known magnet or with a U, 83 quadrupole couplings lay typically 10% from the measured ones, but small ones can be far off, and in four salts with nearly degenerate d orbitals Fe's Mössbauer splittings were mostly 1.6 to 3 times too large."}, "notes": ["The gradients are for atoms at rest. Vzz is the tensor's principal value of largest size. A coupling is the size of eQVzz/h, for the isotope's tabulated quadrupole moment Q (Stone, IAEA, INDC(NDS)-0833, 2021). A site's number counts its element's sites in the structure's order.", "Spin–orbit coupling is left out, which can move the gradients at and beside Tl. In our tests it moved some heavy elements' by next to nothing, and Bi's in Bi₂Se₃ by over half.", "We haven't compared a gradient at Tl with measurement, so the known error doesn't cover it.", "The gradients are those of the magnetic state, whose order, uneven filling of the orbitals or slight distortion can give a site a gradient or an asymmetry that the structure's symmetry forbids. Where it makes a site's atoms differ, the largest is given. An NQR line leaves out the hyperfine field of that order, which would split it.", "The remaining notes are on the crystal's structure and ground state.", "In our tests on five chlorides and bromides, the gap in r²SCAN with a U was up to 1.5 eV too narrow. We have tested no fluoride, whose gap may be several eV too narrow.", "With spin–orbit coupling a gap in r²SCAN+U is usually too narrow, so it needn't be nearer the real one than the gap without.", "r²SCAN+U can choose the wrong magnetic order, or give one to a crystal that really has none."], "caution": "Some of these results are doubtful; see the notes after them.", "values": {"sites": {"Tl": {"Vzz_1e21_V_per_m2": -5.92, "asymmetry": 0.12}, "Al": {"Vzz_1e21_V_per_m2": 1.26, "asymmetry": 0.02, "Vzz_axis": "towards a neighbouring F", "isotope": "27Al", "quadrupole_coupling_size_MHz": 4.46, "highest_NQR_line_MHz": 1.34}, "V": {"Vzz_1e21_V_per_m2": -1.62, "asymmetry": 0.88, "isotope": "51V", "quadrupole_coupling_size_MHz": 2.03, "highest_NQR_line_MHz": 0.399}, "F1": {"Vzz_1e21_V_per_m2": 10.6, "asymmetry": 0.11}, "F2": {"Vzz_1e21_V_per_m2": -4.73, "asymmetry": 0.43}, "F3": {"Vzz_1e21_V_per_m2": 6.97, "asymmetry": 0.57}}}, "structure": {"cell": {"a": 7.106, "b": 7.177, "c": 10.053}, "sites": [["Tl", "4e", 0, 0.25, 0.6315], ["Al", "4c", 0.25, 0.25, 0.25], ["V", "4a", 0, 0, 0], ["F", "4e", 0, 0.25, 0.2847], ["F", "4e", 0, 0.25, 0.8976], ["F", "16j", 0.2206, 0.0726, 0.1263]], "relaxed_in": "r²SCAN+U (U = 1 eV on V)", "starting_structure": "a calculated one from the Alexandria database"}, "ground_state": {"method": "r²SCAN+U", "program": "dft", "energy_above_hull_meV_per_atom": 0, "magnetic_order": "antiferromagnetic"}, "notes_on_the_results": {"notes": ["Among the atoms of Al, Vzz lies along 2 different directions.", "By Löwdin's projections, Al's p orbital along the axis of Vzz holds 0.37 electrons, and the two across it 0.38 each on average. These counts move charge from anions to cations, so they compare only between sites with like neighbours, and to about 0.03 electron. In our tests an imbalance of under 0.2 electron followed the gradient poorly.", "Where the asymmetry is near 1, Vzz's sign and axis say little."]}, "run_times": {"this_property": ["r²SCAN+U single point with electric field gradients (18 atoms, 144 k-points, spin-polarised): 22 s on 16 vCPUs (Intel Xeon).", "r²SCAN+U single point (18 atoms, 144 k-points, spin-polarised): 35 s on 16 vCPUs (Intel Xeon).", "Together these used 15 vCPU-minutes."]}}